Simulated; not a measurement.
{"title": "On β-ZrF₄(100), one Zr atom takes 4 tfac in exchange for the surface's halide", "sort": "ligand exchange", "process": "A model of a step in thermal atomic layer etching. Materials and reagents are varied systematically, so this pair needn't be a known or workable etch.", "surface": "β-ZrF₄(100). The reacting atom is one of the top Zr atoms, chosen for its low coordination. It starts with 6 F as neighbours, of which 1 F is terminal.", "notation": "Each energy is that of its equation's right side less the left, so it's negative where energy is released. What isn't in square brackets is a gas. tfac is trifluoroacetylacetonate.", "series": [{"series": "On fluorides and fluorinated surfaces, a metal atom takes 4 tfac in exchange for the surface's halide", "what_changes": "the surface", "here": "β-ZrF₄(100)"}, {"series": "On β-ZrF₄(100), one Zr atom takes 4 of an anionic ligand in exchange for the surface's halide", "what_changes": "the ligand", "here": "tfac"}, {"series": "On β-ZrF₄(100), one Zr atom takes one tfac after another", "what_changes": "their number", "here": 4}, {"series": "On fluorides and fluorinated surfaces, a metal atom takes as many tfac as its valence", "what_changes": "the surface", "here": "β-ZrF₄(100)"}], "method": {"slab": "The slab was cut from the crystal, at r²SCAN+rVV10's lattice, as a stoichiometric and nonpolar one whose ending the learned potential PET-MAD chose. Both its sides were relaxed in r²SCAN+rVV10 before its lowest atoms were held. For this record DFT relaxed all but the 54 held atoms of the slab's 160 (Zr₃₂F₁₂₈), in a periodic cell of 12.59 by 12.59 Å at 75° (1.54 nm²) that is 32.5 Å high.", "dft": "Plane-wave PAW DFT in our DFT code, with a cutoff of 570 eV (around which the plane waves fade out), the Γ point alone, Gaussian smearing of 0.02 eV and a dipole correction. Each gas is one molecule in a box, at the same cutoff. Structures were converged on r²SCAN+rVV10's own forces, to 0.03 eV/Å unless a doubt says otherwise, by our optimiser, in which a learned potential only chooses the next point. Each energy is then a single point with a search for lower electronic states, magnetic ones included. The values in HSE06-D3(BJ), rev-vdW-DF2, RPBE and ωB97M-V are such single points on r²SCAN+rVV10's structures, and not those methods' own minima or saddles. RPBE has no dispersion term, so can put a state that dispersion binds, as it does a large adsorbed molecule, far too high.", "search": "Each changed surface was searched with the potential PET-MAD-S 1.6, learned from r²SCAN without spin, with D3(BJ) added, in 480 to 624 relaxations from random starts, short hot dynamics, ligands placed anew and hops of anions. Only forms in which every ligand is whole and bonded to the reacting atom, and no other metal atom has moved by over 1.6 Å, were counted. Those counts include a deeper search, from new starts and with more moves of anions, for the surface with 3 tfac on its Zr atom and 3 F fewer, the surface with 4 tfac on its Zr atom and 4 F fewer and the surface without its Zr atom and 4 F. The vacancy was also searched without the limit on moves, which gained 0.1 eV at most. More starts were then made from these states' forms and their relatives' (with other ligands, or more or fewer, on this slab or a like one), and most were first relaxed and ranked with a second learned potential. Such a start led DFT to the given form of [the surface with 4 tfac on its Zr atom and 4 F fewer]. This record's counts and times leave out that ranking, and the starts that weren't kept. Molecules' shapes and spins were searched with the learned potential OrbMol-v2. DFT relaxed the lowest one or few of each, and its own lowest is given. A lower form may exist.", "crystal": "The bulk crystal is ZrF₄ in the space group C2/c, relaxed in r²SCAN+rVV10, with a 3×3×4 mesh of k-points."}, "known_errors": ["This sort missed our check against the temperatures at which chlorosilanes and TiCl₄ begin to etch fluoride powders, which tests only an order. Over 17 cases, the energy of an atom's whole removal from one flat face in r²SCAN+rVV10 put 28 of 38 like pairs (74%) in the measured order, where the mark was 75% and chance gives 50%. Those cases rest on seven slabs, and no other ligand or sort of surface was tested.", "A search with twice the effort and another seed led DFT to a form of one of the changed surfaces over 0.1 eV lower in 11 of 46 repeated cases (by up to 1.33 eV). Those repeats were made without any deeper search. On halides, slabs with 1.5 to 2.1 times the atoms changed 12 cases' energies by 0.076 eV on average (2.1% of their mean size), and by at most 0.22. VASP, on the same structures and where it found the same total moments, changed 26 cases' energies by 0.035 eV on average (1.3% of their mean size), and by at most 0.18. A finer k-mesh changed 24 cases' energies by 0.007 eV on average (0.2% of their mean size), and by at most 0.08.", "With two or more ligands on the atom, one search alone can miss a far lower form. ", "Molecules and crystals passed our check of the changes between like cases, against measured or tabulated enthalpies, which include the vibrations that these energies lack. r²SCAN+rVV10's mean errors, with their shares of the enthalpies' mean size, were 0.17 eV (5%) for 19 sublimations of halides, 0.10 eV (9%) for 13 gaseous dimers and adducts, 0.31 eV (33%) for 9 gas reactions that each exchange two to four F for Cl (half of it from InF₃ alone) and 0.33 eV (35%) for 4 reactions that form gaseous acetylacetonates. In the first two groups its values mostly lie above the enthalpies. On r²SCAN+rVV10's structures the four shares were 4, 8, 50 and 52% in HSE06-D3(BJ); 11, 10, 39 and 46% in rev-vdW-DF2; 43, 42, 41 and 53% in RPBE; 4, 5, 35 and 24% in ωB97M-V.", "Energies are electronic ones, extrapolated to no smearing, with no zero-point, thermal or entropy terms and no spin–orbit coupling. They hold for this slab and coverage, and the slab's size wasn't varied for this case.", "These are differences between minima. No barrier was calculated, nor any decomposition of the ligands, and each gas is the one written molecule, though some would condense or form larger ones."], "doubts": ["Some of these results are doubtful; see the notes after them."], "values": [{"quantity": "energy to take up the last ligand from its acid", "definition": "[the surface with 3 tfac on its Zr atom and 3 F fewer] + Htfac → [the surface with 4 tfac on its Zr atom and 4 F fewer] + HF", "eV": {"r²SCAN+rVV10": 0.69, "HSE06-D3(BJ)": 0.89, "rev-vdW-DF2": 0.6, "RPBE": 1.63, "ωB97M-V": 0.47}, "agreement": "The 4 methods with dispersion agree on the sign, and span 0.42 eV, or 61% of r²SCAN+rVV10's value. RPBE, without dispersion, has the same sign as r²SCAN+rVV10."}, {"quantity": "energy for the atom to leave with its ligands", "definition": "[the surface with 4 tfac on its Zr atom and 4 F fewer] → [the surface without its Zr atom and 4 F] + Zr(tfac)₄", "eV": {"r²SCAN+rVV10": 3.42, "HSE06-D3(BJ)": 2.66, "rev-vdW-DF2": 2.16, "RPBE": -3.05, "ωB97M-V": 3.62}, "agreement": "The 4 methods with dispersion agree on the sign, and span 1.46 eV, or 43% of r²SCAN+rVV10's value. RPBE, without dispersion, has the opposite sign to r²SCAN+rVV10."}, {"quantity": "energy for the atom to leave as its plain halide", "definition": "[the starting surface] → [the surface without its Zr atom and 4 F] + ZrF₄", "eV": {"r²SCAN+rVV10": 3.45, "HSE06-D3(BJ)": 3.1, "rev-vdW-DF2": 2.56, "RPBE": 0.65, "ωB97M-V": 3.49}, "agreement": "The 4 methods with dispersion agree on the sign, and span 0.93 eV, or 27% of r²SCAN+rVV10's value. RPBE, without dispersion, has the same sign as r²SCAN+rVV10."}, {"quantity": "energy of the whole removal from this site", "definition": "[the starting surface] + 4 Htfac → [the surface without its Zr atom and 4 F] + Zr(tfac)₄ + 4 HF", "eV": {"r²SCAN+rVV10": 3.17, "HSE06-D3(BJ)": 2.97, "rev-vdW-DF2": 2.69, "RPBE": 2.39, "ωB97M-V": 2.87}, "agreement": "The 4 methods with dispersion agree on the sign, and span 0.48 eV, or 15% of r²SCAN+rVV10's value. RPBE, without dispersion, has the same sign as r²SCAN+rVV10."}, {"quantity": "energy of the whole removal from the bulk crystal", "definition": "[one Zr atom's share of the bulk crystal] + 4 Htfac → Zr(tfac)₄ + 4 HF", "eV": {"r²SCAN+rVV10": 2.31, "HSE06-D3(BJ)": 2.16, "rev-vdW-DF2": 2.02, "RPBE": 2.12, "ωB97M-V": 2.0}, "agreement": "The 4 methods with dispersion agree on the sign, and span 0.31 eV, or 13% of r²SCAN+rVV10's value. RPBE, without dispersion, has the same sign as r²SCAN+rVV10."}], "notes": ["In the search for the surface with 3 tfac on its Zr atom and 3 F fewer, the learned potential met a form 0.61 eV below its own lowest, in which a ligand was no longer bonded to the reacting atom, and which DFT didn't calculate. That form was passed over, so the state may be metastable.", "In the search for the surface with 4 tfac on its Zr atom and 4 F fewer, the learned potential met a form 1.08 eV below the given one, in which a ligand was no longer bonded to the reacting atom, and which DFT didn't calculate. That form was passed over, so the state may be metastable.", "With 4 tfac, the Zr atom has moved 2.8 Å from its site, and is already partly removed."], "states": {"about": "All of these are r²SCAN+rVV10's, unless a key names another method. An atom's number is its place in the cell, and a bonded neighbour is any atom within about 1.3 times the sum of the covalent radii. A slab's gap and edges are those of the whole thin slab at its k-points, surface states and underside included, so they aren't the material's own. Where a molecule has no bound empty level, its LUMO is a state of its box. The dipole is the whole cell's, and is positive where its positive end is on top. Numbers differ from state to state. Positions are those of the reacting atom, its ligands and their bonded neighbours, or of the atoms around a vacancy, with the vacuum along +z.", "each": [{"state": "the starting surface", "formula": "Zr₃₂F₁₂₈", "bonded_neighbours_Å": {"Zr25": "F143 1.87, F133 2.02, F110 2.03, F119 2.04, F124 2.05, F116 2.12"}, "bonds_that_tie_it_to_the_surface_Å": {"Zr25": [2.02, 2.03, 2.04, 2.05, 2.12]}, "bader_charges_e": {"Zr25": 2.88}, "gap_eV": {"r²SCAN+rVV10": 5.56, "HSE06-D3(BJ)": 7.06}, "band_edges_from_the_vacuum_eV": {"r²SCAN+rVV10": {"highest_filled": -10.82, "lowest_empty": -5.26}, "HSE06-D3(BJ)": {"highest_filled": -11.98, "lowest_empty": -4.92}}, "dipole_e_Å": 0.01, "positions_Å": "Zr25 15.18 11.83 17.91; F110 17.09 11.22 18.23; F116 15.98 12.85 16.23; F119 13.26 11.81 17.20; F124 15.23 10.32 16.52; F133 14.82 13.74 18.44; F143 14.66 11.03 19.52"}, {"state": "the surface with 3 tfac on its Zr atom and 3 F fewer", "formula": "Zr₃₂C₁₅H₁₂O₆F₁₃₄", "other_starts_relaxed_by_dft_lie_higher_by_eV": [0.08, 0.14, 0.4], "bonded_neighbours_Å": {"Zr25": "O186 2.09, O167 2.12, O172 2.24, F117 2.10, F141 2.11, F131 2.12, F115 2.15, F122 2.16"}, "bonds_that_tie_it_to_the_surface_Å": {"Zr25": [2.1, 2.11, 2.12, 2.15, 2.16]}, "ligands'_bonds_to_metal_atoms_Å": ["tfac: O158–Zr21 2.08, O167–Zr25 2.12", "tfac: O172–Zr25 2.24, O181–Zr23 2.01", "tfac: O186–Zr25 2.09, O195–Zr24 2.09"], "rise_from_its_starting_place_Å": 0.12, "bader_charges_e": {"Zr25": 2.92, "O158": -1.25, "O167": -1.25, "O172": -1.23, "O181": -1.26, "O186": -1.24, "O195": -1.26, "sum over the ligands": -1.9}, "gap_eV": {"r²SCAN+rVV10": 3.16, "HSE06-D3(BJ)": 4.0}, "dipole_e_Å": 1.35}, {"state": "the surface with 4 tfac on its Zr atom and 4 F fewer", "formula": "Zr₃₂C₂₀H₁₆O₈F₁₃₆", "other_starts_relaxed_by_dft_lie_higher_by_eV": [0.2, 0.3, 0.3, 0.33], "bonded_neighbours_Å": {"Zr25": "O171 2.11, O208 2.11, O199 2.17, O185 2.20, O166 2.24, O180 2.25, F142 2.13, F118 2.16"}, "bonds_that_tie_it_to_the_surface_Å": {"Zr25": [2.13, 2.16]}, "ligands'_bonds_to_metal_atoms_Å": ["tfac: O157–Zr24 2.15, O166–Zr24 2.22, O166–Zr25 2.24", "tfac: O171–Zr25 2.11, O180–Zr24 2.68, O180–Zr25 2.25", "tfac: O185–Zr23 2.32, O185–Zr25 2.20, O194–Zr23 2.26", "tfac: O199–Zr25 2.17, O208–Zr25 2.11"], "rise_from_its_starting_place_Å": 1.75, "bader_charges_e": {"Zr25": 2.78, "O157": -1.22, "O166": -1.26, "O171": -1.22, "O180": -1.24, "O185": -1.26, "O194": -1.2, "O199": -1.23, "O208": -1.23, "sum over the ligands": -2.47}, "gap_eV": {"r²SCAN+rVV10": 3.37, "HSE06-D3(BJ)": 4.21}, "band_edges_from_the_vacuum_eV": {"r²SCAN+rVV10": {"highest_filled": -7.06, "lowest_empty": -3.68}, "HSE06-D3(BJ)": {"highest_filled": -7.55, "lowest_empty": -3.34}}, "dipole_e_Å": 1.85, "positions_Å": "Zr23 11.17 11.19 17.16; Zr24 13.91 15.72 17.84; Zr25 13.25 12.84 19.66; F118 13.08 11.76 17.79; F142 12.55 14.24 18.21; O157 15.41 16.41 19.24; C158 16.47 15.90 19.69; C159 17.04 16.62 20.91; F160 16.21 16.33 21.95; F161 18.26 16.21 21.25; F162 17.05 17.94 20.77; C163 17.01 14.67 19.32; C164 16.18 13.67 18.86; C165 16.64 12.27 18.77; O166 14.91 13.88 18.57; H167 18.01 14.41 19.64; H168 16.97 12.12 17.74; H169 17.46 12.08 19.46; H170 15.83 11.56 18.91; O171 12.32 12.75 21.55; C172 12.41 13.50 22.58; C173 11.94 12.80 23.85; F174 12.70 11.72 24.08; F175 11.98 13.58 24.93; F176 10.67 12.37 23.69; C177 12.81 14.81 22.63; C178 13.13 15.55 21.46; C179 13.14 17.04 21.50; O180 13.33 14.98 20.35; H181 12.75 15.34 23.57; H182 13.29 17.41 22.51; H183 13.88 17.45 20.82; H184 12.15 17.37 21.14; O185 11.16 12.39 19.14; C186 10.08 12.50 19.90; C187 9.64 13.94 20.14; F188 9.36 14.51 18.94; F189 10.61 14.69 20.68; F190 8.57 14.03 20.93; C191 9.38 11.45 20.36; C192 9.76 10.12 19.93; C193 9.53 8.97 20.84; O194 10.31 9.94 18.83; H195 8.54 11.59 21.02; H196 9.93 9.21 21.83; H197 9.99 8.08 20.42; H198 8.46 8.81 20.94; O199 14.91 12.94 21.05; C200 15.46 12.07 21.80; C201 16.45 12.68 22.79; F202 17.43 13.31 22.13; F203 15.83 13.58 23.56; F204 17.01 11.77 23.59; C205 15.26 10.71 21.78; C206 14.38 10.11 20.85; C207 14.31 8.64 20.72; O208 13.66 10.80 20.06; H209 15.83 10.08 22.44; H210 13.30 8.32 20.50; H211 14.70 8.13 21.60; H212 14.93 8.35 19.87"}, {"state": "Htfac", "formula": "C₅H₅O₂F₃", "bonded_neighbours_Å": {"H1": "O11 1.02"}, "bader_charges_e": {"H1": 0.65, "O11": -1.19}}, {"state": "HF", "formula": "HF", "bonded_neighbours_Å": {"H1": "F2 0.92"}, "bader_charges_e": {"H1": 0.72, "F2": -0.72}}, {"state": "the surface without its Zr atom and 4 F", "formula": "Zr₃₁F₁₂₄", "other_starts_relaxed_by_dft_lie_higher_by_eV": [0.0, 0.06, 0.11, 0.2], "bonded_neighbours_Å": {"F121": "Zr27 1.91", "F129": "Zr24 1.89", "F109": "Zr21 1.89", "Zr24": "F139 1.89, F129 1.89, F114 2.02, F115 2.12, F140 2.15, F120 2.17", "Zr21": "F109 1.89, F137 1.89, F138 2.05, F110 2.08, F112 2.13, F124 2.15", "Zr23": "F144 1.86, F111 2.04, F113 2.07, F116 2.07, F132 2.08, F123 2.09", "Zr26": "F89 2.03, F69 2.04, F120 2.05, F91 2.05, F67 2.09, F131 2.10, F128 2.11", "F116": "Zr23 2.07, Zr7 2.21"}, "gap_eV": {"r²SCAN+rVV10": 5.34, "HSE06-D3(BJ)": 6.87}, "dipole_e_Å": -0.05, "positions_Å": "Zr21 18.72 9.60 18.00; Zr23 11.12 11.19 16.97; Zr24 13.94 15.61 17.89; Zr26 16.74 14.57 15.05; F109 17.22 10.01 19.06; F116 12.07 10.85 15.17; F121 15.20 10.43 16.27; F129 13.27 13.93 18.42"}, {"state": "Zr(tfac)₄", "formula": "ZrC₂₀H₁₆O₈F₁₂", "other_starts_relaxed_by_dft_lie_higher_by_eV": [0.05], "bonded_neighbours_Å": {"Zr1": "8 O at 2.17 to 2.21"}, "bader_charges_e": {"Zr1": 2.77, "O2": -1.21, "O11": -1.22, "O16": -1.21, "O25": -1.23, "O30": -1.21, "O39": -1.23, "O44": -1.21, "O53": -1.23}, "homo_lumo_gap_eV": {"r²SCAN+rVV10": 3.38, "HSE06-D3(BJ)": 4.22}, "positions_Å": "Zr1 11.09 10.60 11.27; O2 9.54 10.84 12.83; C3 8.53 11.60 12.91; C4 7.59 11.22 14.06; F5 6.49 11.98 14.10; F6 8.22 11.35 15.24; F7 7.21 9.94 13.95; C8 8.24 12.69 12.12; C9 9.16 13.15 11.16; C10 8.86 14.37 10.35; O11 10.26 12.58 10.93; H12 7.33 13.24 12.29; H13 8.00 14.92 10.73; H14 8.66 14.06 9.33; H15 9.74 15.01 10.32; O16 12.76 12.04 11.19; C17 13.84 12.12 11.85; C18 14.83 13.12 11.26; F19 16.00 13.15 11.91; F20 14.31 14.36 11.29; F21 15.09 12.83 9.97; C22 14.17 11.44 13.00; C23 13.22 10.62 13.65; C24 13.56 9.94 14.93; O25 12.06 10.42 13.20; H26 15.14 11.59 13.45; H27 14.49 10.30 15.37; H28 13.66 8.87 14.73; H29 12.74 10.06 15.64; O30 9.20 10.22 10.18; C31 8.27 9.39 10.37; C32 7.03 9.67 9.52; F33 6.59 10.92 9.75; F34 7.33 9.58 8.21; F35 6.02 8.83 9.77; C36 8.29 8.28 11.19; C37 9.47 7.91 11.87; C38 9.51 6.67 12.71; O39 10.55 8.57 11.80; H40 7.42 7.65 11.27; H41 9.58 6.98 13.75; H42 8.62 6.06 12.58; H43 10.41 6.10 12.48; O44 12.84 9.32 10.88; C45 13.70 9.32 9.95; C46 14.89 8.40 10.24; F47 15.46 8.73 11.41; F48 15.84 8.46 9.30; F49 14.49 7.13 10.33; C50 13.64 10.01 8.76; C51 12.49 10.74 8.40; C52 12.42 11.43 7.08; O53 11.48 10.84 9.15; H54 14.46 9.93 8.06; H55 13.23 11.15 6.41; H56 12.46 12.51 7.26; H57 11.45 11.22 6.61"}, {"state": "ZrF₄", "formula": "ZrF₄", "bonded_neighbours_Å": {"Zr1": "F5 1.90, F3 1.90, F2 1.90, F4 1.90"}, "bader_charges_e": {"Zr1": 2.75, "F5": -0.69}}]}, "notes_on_the_results": {"doubts": ["In the surface with 3 tfac on its Zr atom and 3 F fewer the ligands come within 2.7 Å of their periodic images, so its energy is that of a crowded layer.", "In the surface with 4 tfac on its Zr atom and 4 F fewer the ligands come within 2.6 Å of their periodic images, so its energy is that of a crowded layer."]}, "run_times": ["r²SCAN+rVV10 relaxation in our DFT code, with the learned potential PET-MAD choosing the steps, 20 runs (155 to 212 atoms): 52 to 307 s each on 16 vCPUs (AMD EPYC, AMD EPYC 9755, Intel Xeon).", "r²SCAN+rVV10 single point in our DFT code, with a search for lower electronic states, 20 runs (155 to 212 atoms): 105 to 714 s each on 16 vCPUs (AMD EPYC, AMD EPYC 9755, Intel Xeon).", "search for low forms with the learned potential PET-MAD and D3(BJ), 9 runs (155 to 212 atoms): 2,139 to 11,021 s each on 16 vCPUs (AMD EPYC, Intel Xeon).", "search for low forms with the learned potential PET-MAD and D3(BJ), 3 runs (155 to 160 atoms): 2,904 to 3,748 s each on 32 vCPUs (AMD EPYC).", "rev-vdW-DF2 single point in our DFT code, with a search for lower electronic states, 5 runs (155 to 212 atoms): 51 to 282 s each on 16 vCPUs (AMD EPYC, AMD EPYC 9755).", "RPBE single point in our DFT code, with a search for lower electronic states, 5 runs (155 to 212 atoms): 42 to 204 s each on 16 vCPUs (AMD EPYC, AMD EPYC 9755, Intel Xeon).", "HSE06-D3(BJ) single point in our DFT code, with a search for lower electronic states, 2 runs (155 to 160 atoms): 21 to 23 s each on one H200.", "ωB97M-V single point in our DFT code, with a search for lower electronic states (160 atoms): 59 s on one H200.", "HSE06-D3(BJ) single point in our DFT code, with a search for lower electronic states, 3 runs (155 to 212 atoms): 22 to 29 s each on one H100.", "ωB97M-V single point in our DFT code, with a search for lower electronic states, 4 runs (155 to 212 atoms): 62 to 95 s each on one H100.", "search for a molecule's low forms with the learned potential OrbMol-v2, 4 runs (2 to 57 atoms): 13 to 888 s each on 8 vCPUs (AMD EPYC, Intel Xeon).", "r²SCAN+rVV10 relaxation of a molecule in our DFT code, with the learned potential OrbMol-v2 choosing the steps, 5 runs (2 to 57 atoms): 12 to 186 s each on 16 vCPUs (AMD EPYC, Intel Xeon).", "r²SCAN+rVV10 single point of a molecule in our DFT code, with a search for lower electronic states, 3 runs (15 to 57 atoms): 43 to 206 s each on 16 vCPUs (AMD EPYC, Intel Xeon).", "rev-vdW-DF2 single point of a molecule in our DFT code, with a search for lower electronic states, 2 runs (15 to 57 atoms): 20 to 85 s each on 16 vCPUs (AMD EPYC, Intel Xeon).", "RPBE single point of a molecule in our DFT code, with a search for lower electronic states, 2 runs (15 to 57 atoms): 10 to 120 s each on 16 vCPUs (AMD EPYC, Intel Xeon).", "HSE06-D3(BJ) single point of a molecule in our DFT code, with a search for lower electronic states, 2 runs (5 to 15 atoms): 12 to 19 s each on one H200.", "ωB97M-V single point of a molecule in our DFT code, with a search for lower electronic states, 2 runs (5 to 15 atoms): 14 to 22 s each on one H200.", "r²SCAN+rVV10 single point of a molecule in our DFT code, with a search for lower electronic states, 2 runs (2 to 5 atoms): 32 to 44 s each on 8 vCPUs (AMD EPYC).", "rev-vdW-DF2 single point of a molecule in our DFT code, with a search for lower electronic states, 2 runs (2 to 5 atoms): 18 to 20 s each on 8 vCPUs (AMD EPYC).", "RPBE single point of a molecule in our DFT code, with a search for lower electronic states, 2 runs (2 to 5 atoms): 9 to 12 s each on 8 vCPUs (AMD EPYC).", "HSE06-D3(BJ) single point of a molecule in our DFT code, with a search for lower electronic states (2 atoms): 19 s on 8 vCPUs (AMD EPYC).", "ωB97M-V single point of a molecule in our DFT code, with a search for lower electronic states (2 atoms): 66 s on 8 vCPUs (AMD EPYC).", "HSE06-D3(BJ) single point of a molecule in our DFT code, with a search for lower electronic states (57 atoms): 398 s on 16 vCPUs (Intel Xeon).", "a run of our DFT code that needed more memory (57 atoms): 531 s on 16 vCPUs (Intel Xeon).", "ωB97M-V single point of a molecule in our DFT code, with a search for lower electronic states (57 atoms): 592 s on 32 vCPUs (AMD EPYC).", "r²SCAN+rVV10 single point of the bulk crystal in our DFT code, with a search for lower electronic states (30 atoms): 18 s on 16 vCPUs (AMD EPYC).", "rev-vdW-DF2 single point of the bulk crystal in our DFT code, with a search for lower electronic states (30 atoms): 11 s on 16 vCPUs (AMD EPYC).", "RPBE single point of the bulk crystal in our DFT code, with a search for lower electronic states (30 atoms): 10 s on 16 vCPUs (AMD EPYC).", "HSE06-D3(BJ) single point of the bulk crystal in our DFT code, with a search for lower electronic states (30 atoms): 23 s on one H200.", "ωB97M-V single point of the bulk crystal in our DFT code, with a search for lower electronic states (30 atoms): 36 s on one H200."]}